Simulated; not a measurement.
{"formula": "Rb2Pd3Se4", "space_group": "Fddd", "property": "point defect", "of": {"defect": "Rb vacancy"}, "method": {"name": "r²SCAN+rVV10 supercell at one k-point, searched from several starting structures in PBEsol, corrected for its size, and set against HSE06's band edges", "program": "VASP 6.6.1, with our DFT code for the band edges and the permittivity, and pydefect 0.10.1 for the correction"}, "notes": ["Charges from +1 to −1 were calculated, in a supercell of 54 atoms whose images lie 11.0 Å apart. There, at one mean-value k-point, away from Γ, VASP relaxed five defect structures with PBEsol, and then, with r²SCAN+rVV10, the best at each charge that the defect held. A relaxation stops, often at its first step in the second functional, once it is predicted to gain under 4 meV more in the first or 8 meV in the second, and that gain is counted. One that runs out of steps may have up to 50 meV left. The size correction (after Kumagai and Oba) uses a static permittivity of 8.7 to 10.7 by axis."], "caution": "Some of these results are doubtful; see the notes after them.", "values": {"host_band_gap_eV": 1.63, "stable_charges": [0, -1], "transition_levels": [{"charges": "0/-1", "above_valence_band_eV": 0.42, "below_conduction_band_eV": 1.21}], "formation_energy_with_fermi_level_at_valence_band_top_eV": {"0": 0.69, "-1": 1.11}, "formation_energy_with_fermi_level_in_mid_gap_eV": 0.3, "growth_for_these_energies": {"favours_the_defect": "most", "chemical_potentials_from_elements_at_0_K_eV": {"Rb": -2.42}, "in_equilibrium_with": ["solid PdSe₂ (structure by analogy)", "solid PdSe from the Materials Project"]}, "opposite_growth": {"chemical_potentials_from_elements_at_0_K_eV": {"Rb": -1.57}, "in_equilibrium_with": ["elemental Pd", "solid Rb₂PdSe₂ from the Materials Project"], "adds_to_formation_energy_eV": 0.84}, "unpaired_electrons": {"0": 1, "-1": 0}}, "structure": {"origin_choice": 2, "cell": {"a": 6.36, "b": 11.051, "c": 26.861}, "sites": [["Rb", "16g", 0.125, 0.125, 0.5502], ["Pd", "8a", 0.125, 0.125, 0.125], ["Pd", "16g", 0.125, 0.125, 0.3746], ["Se", "32h", 0.1217, 0.2914, 0.0637]], "relaxed_in": "r²SCAN+rVV10", "starting_structure": "a calculated one from the Materials Project"}, "ground_state": {"method": "r²SCAN+rVV10", "program": "our DFT code", "energy_above_hull_meV_per_atom": 0, "magnetic_order": "none"}, "notes_on_the_results": {"notes": ["Aligned by the mean electrostatic potential, HSE06's valence-band top lies 0.32 eV below r²SCAN+rVV10's, and its conduction-band bottom 0.27 eV above r²SCAN+rVV10's, whose gap is 1.04 eV with the supercell's settings. Unless it is said below, a deep level stays put while those edges move, so its depth changes by that edge's shift.", "At a charge of −1, its 8 nearest Se (at first 3.56 to 3.71 Å away) move by under 0.05 Å on average, its 6 nearest Pd (at first 3.77 Å away) move by under 0.05 Å on average, and its 3 nearest Rb (at first 4.02 to 4.17 Å away) move about 0.25 Å inwards. At a charge of 0, with one unpaired electron, its 8 nearest Se (at first 3.56 to 3.71 Å away) move by under 0.05 Å on average, its 6 nearest Pd (at first 3.77 Å away) move about 0.05 Å outwards, and its 3 nearest Rb (at first 4.02 to 4.17 Å away) move about 0.25 Å inwards.", "The following capture's numbers are only for information, and aren't settled, since its level may in truth be shallow. At a charge of 0 the defect can capture an electron from the conduction-band bottom, which frees 1.21 eV. The atoms then move, by 1.4 amu^½ Å in mass-weighted distance, and give 0.09 eV to phonons, so the emission peaks at 1.12 eV. Of that relaxation, 0.05 eV is the correction for the cell's size, mostly for the ions' polarisation beyond it. The motion and its forces are only those within the cell. They relax too little within the cell for the phonons' energy to be told from noise, but by a classical estimate the band is 0.16 eV wide at half its height at 300 K. As it came, that energy is 14 meV, for a Huang–Rhys factor of 6.3, which is only for information. The two states' parabolas cross 3.6 eV up, which is the classical barrier to capture without light. Any error in HSE06's gap passes into these energies.", "These further numbers aren't settled. At a charge of 0 the search for a trapped hole found one that is bound by 0.43 eV, but only 13% of it lies on its leading atom. The distortion that traps the hole costs 0.26 eV, so that its light would peak at 0.94 eV.", "With the Fermi level less than 0.51 eV below the conduction-band bottom its energy is below zero, so it would form until it had pushed the Fermi level back.", "The depth of the level (0/−1) is nearly all the valence-band top's move to HSE06's and the size correction, so it may in truth be shallow.", "The remaining notes are on the crystal's structure and ground state.", "At its size, the gap in r²SCAN+rVV10 is typically 20 to 40% too narrow, by our tests, and can be under half the real one."], "on_the_method": {"known_error": "This sort of defect wasn't checked systematically, but donors' levels deeper than 0.1 eV were 0.4 eV from measured ones on average, and anion vacancies' 0.6 eV; formation energies were 0.5 eV off for Schottky and Frenkel pairs, nearly all in halides, and a like calculation of neutral oxygen vacancies was 0.8 eV off."}}, "run_times": {"this_property": ["Our DFT code, r²SCAN single point, 2 runs (18 atoms): 17 s (20 k-points) and 32 s (96 k-points) on 4 vCPUs (AMD EPYC).", "Our DFT code, r²SCAN single point with band energies, 3 runs (18 atoms, 20 k-points): from 12 s (bands at 34 k-points) to 15 s (bands at 43 k-points) on 16 vCPUs (AMD EPYC), summing to 40 s.", "Our DFT code, HSE06 single point with band energies (18 atoms, 50 k-points, bands at 4 k-points): 5.9 min on 32 vCPUs (AMD EPYC).", "Our DFT code, r²SCAN single point with band energies (18 atoms, 75 k-points, bands at 4 k-points): 14 s on 4 vCPUs (AMD EPYC).", "Our DFT code, r²SCAN DFPT Γ-point phonons, permittivity and Born charges with their ground state (18 atoms, 75 k-points, further k-points of its own for the field's response): 2.0 min on 16 vCPUs (AMD EPYC).", "pydefect, finite-size charge corrections, 10 runs: 2 to 3 s each on 4 vCPUs (AMD EPYC), summing to 24 s.", "Its runs, timed or not, include those on the perfect crystal, and any on an element, but not those behind its hull of competing phases."]}}